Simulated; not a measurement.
{"formula": "Mo3OsBe8", "space_group": "P3m1", "property": "electric field gradients and quadrupole couplings", "method": {"name": "r²SCAN", "program": "dft", "known_error": "These runs use's own PAW data, which differ from the ground state's."}, "notes": ["The gradients are for atoms at rest. Vzz is the tensor's principal value of largest size. A coupling is the size of eQVzz/h, for the isotope's tabulated quadrupole moment Q (Stone, IAEA, INDC(NDS)-0833, 2021). A site's number counts its element's sites in the structure's order.", "Spin–orbit coupling is left out, which can move the gradients at and beside Os. In our tests it moved some heavy elements' by next to nothing, and Bi's in Bi₂Se₃ by over half.", "We haven't compared a gradient at Os with measurement, so the known error doesn't cover it."], "values": {"sites": {"Mo1": {"Vzz_1e21_V_per_m2": -2.97, "asymmetry": 0.0, "isotope": "95Mo", "quadrupole_coupling_size_MHz": 1.58, "highest_NQR_line_MHz": 0.474}, "Mo2": {"Vzz_1e21_V_per_m2": -1.57, "asymmetry": 0.0, "isotope": "95Mo", "quadrupole_coupling_size_MHz": 0.837, "highest_NQR_line_MHz": 0.251}, "Mo3": {"Vzz_1e21_V_per_m2": 0.07, "asymmetry": 0.0, "isotope": "95Mo", "quadrupole_coupling_size_MHz": 0.036, "highest_NQR_line_MHz": 0.011}, "Os": {"Vzz_1e21_V_per_m2": -3.68, "asymmetry": 0.0, "Vzz_axis": "along c (towards a neighbouring Mo)", "isotope": "189Os", "quadrupole_coupling_size_MHz": 76.6, "highest_NQR_line_MHz": 38.3}, "Be1": {"Vzz_1e21_V_per_m2": 0.26, "asymmetry": 0.0, "isotope": "9Be", "quadrupole_coupling_size_MHz": 0.327, "highest_NQR_line_MHz": 0.164}, "Be2": {"Vzz_1e21_V_per_m2": 0.06, "asymmetry": 0.0, "isotope": "9Be", "quadrupole_coupling_size_MHz": 0.076, "highest_NQR_line_MHz": 0.038}, "Be3": {"Vzz_1e21_V_per_m2": 0.14, "asymmetry": 0.36, "isotope": "9Be", "quadrupole_coupling_size_MHz": 0.178, "highest_NQR_line_MHz": 0.091}, "Be4": {"Vzz_1e21_V_per_m2": 0.06, "asymmetry": 0.3, "isotope": "9Be", "quadrupole_coupling_size_MHz": 0.077, "highest_NQR_line_MHz": 0.039}}}, "structure": {"cell": {"a": 4.402, "c": 7.215}, "sites": [["Mo", "1a", 0, 0, 0], ["Mo", "1a", 0, 0, 0.3739], ["Mo", "1b", "1/3", "2/3", 0.5015], ["Os", "1b", "1/3", "2/3", 0.8738], ["Be", "1c", "2/3", "1/3", 0.4417], ["Be", "1c", "2/3", "1/3", 0.9385], ["Be", "3d", 0.4974, 0.5026, 0.1856], ["Be", "3d", 0.836, 0.164, 0.6912]], "relaxed_in": "r²SCAN", "starting_structure": "a guess, made by putting other elements into another crystal's structure, and relaxing or resizing it with learned potentials"}, "ground_state": {"method": "r²SCAN", "program": "dft", "energy_above_hull_meV_per_atom": 0, "magnetic_order": "none"}, "notes_on_the_results": {"notes": ["By Löwdin's projections in the DFT code, Os's d orbitals hold 6.74 electrons, and dxy + dx²−y² − (dxz + dyz)/2 − dz² is −0.02, with z along the axis of Vzz. These counts move charge from anions to cations, so they compare only between sites with like neighbours, and to about 0.03 electron. A positive imbalance makes Vzz more positive, but uneven p orbitals, which aren't counted, often outweigh it.", "At Mo1, Mo2, Mo3, Be1, Be2, Be3 and Be4, a coarser mesh of k-points may change the gradient by up to a quarter, or by 0.04 × 10²¹ V/m² where it is small."]}, "run_times": {"this_property": ["r²SCAN single point with electric field gradients (12 atoms, 1,944 k-points): 22 s on 4 vCPUs (Intel Xeon).", "r²SCAN single point with electric field gradients on a coarser k-mesh as a check (12 atoms, 847 k-points): 41 s on 4 vCPUs (Intel Xeon).", "r²SCAN single point (12 atoms, 847 k-points): 11 s on 4 vCPUs (AMD EPYC).", "Together these used 4.9 vCPU-minutes."]}}